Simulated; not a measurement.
{"formula": "NiPt6Al2", "space_group": "Fmmm", "property": "plasma frequency and Fermi velocity", "method": {"name": "r²SCAN", "program": "The DFT code and BoltzTraP2 26.3.1", "known_error": "In our tests on 28 metals, its plasma frequencies missed the measured ones by 13% in the median and were mostly too high, most of all in the magnets Fe and FeSn, at 1.7 and 2.6 times the measured."}, "notes": ["BoltzTraP2 interpolated the bands from 2502 irreducible k-points. The sums over the Fermi surface are at 300 K, without spin–orbit coupling. The plasma frequency is Drude's, unscreened. All electrons are taken to have one mean free path λ, which isn't calculated. Correlations that make electrons heavier are left out.", "These are the figures of the magnetic order that is given, and can change much with that order.", "The remaining notes are on the crystal's structure and ground state.", "r²SCAN can give a metal moments that are too large, or that the real one lacks, and can choose the wrong order."], "values": {"plasma_frequency_eV": 4.91, "rms_fermi_velocity_1e5_m_per_s": 4.92, "resistivity_times_mean_free_path_1e-16_ohm_m2": 11.2, "lowest_plasma_frequency_eV": 2.95, "highest_plasma_frequency_eV": 5.79, "resistivity_times_mean_free_path_along_best_axis_1e-16_ohm_m2": 8.27, "resistivity_times_mean_free_path_along_worst_axis_1e-16_ohm_m2": 25.6}, "structure": {"cell": {"a": 3.918, "b": 11.129, "c": 11.764}, "sites": [["Ni", "4a", 0, 0, 0], ["Pt", "8h", 0, 0.3413, 0], ["Pt", "16m", 0, 0.1526, 0.1682], ["Al", "8i", 0, 0, 0.3423]], "relaxed_in": "r²SCAN", "starting_structure": "a calculated one from the Alexandria database"}, "ground_state": {"method": "r²SCAN", "program": "dft", "energy_above_hull_meV_per_atom": 5, "magnetic_order": "antiferromagnetic"}, "notes_on_the_results": {"notes": ["The plasma frequency is 5.79 eV along a, 5.48 along c and 2.95 along b, with a root mean square of 4.91. On their own k-mesh, these sums have 0.54 states per eV and atom at the Fermi level.", "The resistivity times λ is 8.27 × 10⁻¹⁶ Ω m² along a, 9.25 along c and 25.6 along b, with a harmonic mean of 11.2."]}, "run_times": {"this_property": ["r²SCAN single point with band energies, 19 runs (18 atoms, 324 k-points, spin-polarised): from 35 s (bands at 66 k-points) to 2.8 min (bands at 198 k-points) on 16 vCPUs, summing to 24 min.", "BoltzTraP2, band interpolation and Boltzmann transport, 5 runs (18 atoms, 20 bands): from 8 s (66 irreducible k-points) to 56 s (2,502 irreducible k-points) on 4 vCPUs (AMD EPYC), summing to 95 s.", "Together these used 6.5 vCPU-hours."]}}